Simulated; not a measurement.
{"material": "amorphous As₄₅Te₂₉Se₂₆", "nominal_atomic_percent": {"As": 45.0, "Se": 26.0, "Te": 29.0}, "how_its_cells_were_made": "A learned potential (a NEP) cooled 6 melts of about 99 atoms (starting temperature 1200 K) at 0.7 K/ps, under 0.3 GPa, and another, PET-MAD, annealed them. VASP, in r²SCAN+rVV10 without spin, then relaxed each glass's atoms and volume at 0 K. The melts were cooled under a load, which was chosen to bring six trial glasses near their measured densities. So fast a quench leaves more disorder than a real glass has, and the composition may really crystallise or unmix.", "cells": 6, "density": {"method": "The volume that VASP's r²SCAN+rVV10 gave after the learned potential's quench.", "known_error": "It was about 4% under the measured density in 32 chalcogenide glasses and films.", "g_per_cm3": 4.97}, "thermal_conductivity": {"method": "Calculated by the harmonic theory of Allen and Feldman, in r²SCAN+rVV10 without spin, by our plane-wave PAW DFT code. That relaxed each cell's atoms again at its volume, to 0.003 eV/Å, and found its force constants by perturbation theory, at 300 eV and Γ. They were interpolated to 4×4×4 wavevectors, with the long-ranged forces of the Born charges. Those forces are left out in cells 3, 4 and 5, where the filled and empty levels at that k-point, which may be a defect's, lie within 0.5 eV, and the levels there are smeared by 0.05 eV. A mode's diffusivity sums its couplings to the others by the heat flux, and we gave that sum's delta function a Gaussian's standard deviation of 0.33 to 0.35 meV, which is four spacings of the lower half of the modes. The modes have Bose–Einstein statistics, and the structure is frozen at every temperature. Anharmonicity, the long free paths of sound waves, any electrons' heat and a film's interfaces are left out.", "known_error": "It usually reads low, and it failed its check on changes. For about 35 chalcogenide glasses and films at room temperature, it gave a median of about 0.75 of the measured value, and 0.6 to 1.15 for eight in ten. Most bulk selenides read about 0.7, as did Ge₂Sb₂Te₅, the best-measured film, while one laboratory's films and two Te-rich glasses mostly read high. It followed the changes among bulk Ge–Ga–Se glasses, but among like tellurides it did worse than assuming none. Other temperatures are unchecked, and many such glasses soften or crystallise below 600 K.", "numerical_tests": "In tests on about ten chalcogenide cells, another k-point moved the value at 300 K by up to 4%, and the recommended 500 eV by about 1% at most. Leaving out the Born charges' forces lowered it by 2 to 6%. VASP's force constants, with our own sum, gave 7% more in one cell. Twice the atoms moved GeSe₂'s by −1 ± 3%.", "cautions": ["Some of these results are doubtful; see the notes after them."], "at_300_k_w_per_m_k": 0.134, "its_standard_error_over_the_cells": 0.002, "by_cell_at_300_k_w_per_m_k": {"1": 0.139, "2": 0.132, "3": 0.137, "4": 0.134, "5": 0.128, "6": 0.136}, "thermal_diffusivity_at_300_k_mm2_per_s": 0.103, "by_temperature_w_per_m_k": {"100 K": 0.125, "150 K": 0.13, "200 K": 0.133, "250 K": 0.134, "300 K": 0.134, "400 K": 0.135, "500 K": 0.135, "600 K": 0.135}, "notes_on_the_results": {"cautions": ["In cell 3, some interpolated modes away from Γ are imaginary, and are left out."]}}, "minimum_thermal_conductivity": {"method": "Cahill and Pohl's formula, for comparison, with the speeds of sound from Voigt's averages of VASP's r²SCAN+rVV10 elastic constants. For those a learned potential proposed how the ions follow a strain.", "known_error": "It reads high. For about 35 chalcogenides, the value at 300 K was a median 1.3 times the measured one, and 1.1 to 2.1 for eight in ten. Such cells' Young's moduli average about 14% under the measured ones, so the speeds are probably a little low.", "longitudinal_and_transverse_speeds_km_per_s": [2.24, 1.18], "at_300_k_w_per_m_k": 0.26, "at_high_temperature_w_per_m_k": 0.26}, "thermodynamics": {"method": "Our harmonic sums over the same r²SCAN+rVV10 modes of our DFT code, at constant volume.", "known_error": "They weren't checked against measurements. They leave out anharmonicity, expansion, the glass transition and the configurational entropy.", "heat_capacity_j_per_g_k": {"100 K": 0.203, "150 K": 0.235, "200 K": 0.25, "250 K": 0.258, "300 K": 0.262, "400 K": 0.267, "500 K": 0.269, "600 K": 0.27}, "vibrational_entropy_at_300_k_j_per_k_and_mole_of_atoms": 44.2, "zero_point_energy_mev_per_atom": 23.5}, "vibrations": {"method": "Our sums over the same harmonic r²SCAN+rVV10 modes and Allen–Feldman diffusivities of our DFT code, with the cells pooled. A participation ratio is 1 where all atoms share a mode's energy equally.", "known_error": "They weren't checked against measurements. In four cells of various glasses, VASP's wavenumbers agreed within about 5 cm⁻¹ (root mean square). So small a cell describes the lowest band poorly, and overstates a localised mode's participation ratio.", "columns": ["per cent of the modes", "their mean diffusivity in mm²/s", "per cent of the conductivity at 300 K", "their mean participation ratio at Γ", "per cent of the infrared intensity at Γ, by the Born charges of cells 1, 2 and 6"], "by_wavenumber_per_cm": {"0 to 20": [3.3, 0.421, 13.8, 0.36, 0.4], "20 to 40": [10.5, 0.266, 28.3, 0.44, 2.4], "40 to 60": [12.4, 0.18, 22.5, 0.45, 4.8], "60 to 80": [12.0, 0.129, 15.5, 0.42, 5.9], "80 to 100": [10.2, 0.09, 9.2, 0.38, 6.3], "100 to 120": [7.4, 0.05, 3.7, 0.28, 3.6], "120 to 140": [4.1, 0.025, 1.0, 0.15, 4.9], "140 to 160": [2.8, 0.012, 0.3, 0.07, 5.9], "160 to 180": [4.5, 0.015, 0.6, 0.07, 13.2], "180 to 200": [7.3, 0.023, 1.6, 0.12, 15.8], "200 to 220": [8.2, 0.021, 1.6, 0.14, 16.0], "220 to 240": [7.7, 0.015, 1.0, 0.12, 8.8], "240 to 260": [7.0, 0.012, 0.7, 0.09, 8.6], "260 to 280": [2.4, 0.007, 0.1, 0.06, 2.2], "280 to 300": [0.2, 0.004, 0.0, 0.03, 1.3], "300 to 320": [0.1, 0.0, 0.0, 0.03, 0.0]}}, "dielectric_response": {"method": "Perturbation theory in r²SCAN+rVV10 by our DFT code, on one shifted k-point, with the ions' part from the harmonic modes at Γ. One soft mode can dominate that part in a cell, so these are medians over cells 1, 2 and 6.", "known_error": "These weren't checked against measurements, and defect levels in a quenched cell's gap can inflate them. In 99 chalcogenide cells the electronic constant was a median 6% above that of a method in VASP, and the static one 9%. In cells 1 and 6, the program warned that the k-points may be too few for this response.", "electronic_dielectric_constant": 13.1, "static_dielectric_constant": 21.6, "mean_born_charges_e": {"As": 1.15, "Se": -1.33, "Te": -0.55}}, "run_times": ["r²SCAN+rVV10 relaxation, perturbation theory with a field and Allen–Feldman sums in our DFT code, 3 runs (97 to 99 atoms): 1,119 to 1,427 s each on 16 vCPUs (AMD EPYC).", "r²SCAN+rVV10 relaxation, perturbation theory and Allen–Feldman sums in our DFT code, 3 runs (99 to 101 atoms): 912 to 1,142 s each on 16 vCPUs (AMD EPYC)."]}